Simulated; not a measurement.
{"title": "Next cycle's ligand exchange, on α-cristobalite SiO₂(101) with 4.9 single silanols per nm²: first BCl₃ binds at O–H and loses Cl as HCl; then H₂O replaces the grafted group's Cl with OH, releasing HCl (twice); and in this step TiCl₄ binds at the grafted group's O–H and loses Cl as HCl", "sort": "next cycle's ligand exchange", "process": "Steps of this sort occur in a precursor's half-cycle of atomic layer deposition. These molecules and this surface are one of many combinations that were calculated for comparison, and need not be a working process.", "equation": "B–O–H* + TiCl₄ → B–O–TiCl₃* + HCl", "notation": "A star marks what is bound to the surface. The atoms before a grafted atom count the surface's hydrogens that its ligands have taken, and it may be bonded to more.", "surface": "α-cristobalite SiO₂(101) with 4.9 single silanols per nm², carrying the product of O–H* + BCl₃ → O–BCl₂* + HCl, and then of O–BCl₂* + H₂O → O–BCl(OH)* + HCl, and then of O–BCl(OH)* + H₂O → O–B(OH)₂* + HCl. Its B atom is bonded to one O of the face's own", "molecules": ["BCl₃, boron trichloride", "H₂O, water", "TiCl₄, titanium tetrachloride", "HCl, hydrogen chloride"], "series": [{"series": "on α-cristobalite SiO₂(101) with 4.9 single silanols per nm²: first BCl₃ binds at O–H and loses Cl as HCl; then H₂O replaces the grafted group's Cl with OH, releasing HCl (twice); and in this step MCl₄ binds at the grafted group's O–H and loses Cl as HCl", "what_changes": "the central atom M", "here": "Ti"}, {"series": "on α-cristobalite SiO₂(101) with 4.9 single silanols per nm²: first BCl₃ binds at O–H and loses Cl as HCl; then H₂O replaces the grafted group's Cl with OH, releasing HCl (twice); and in this step TiL₄ binds at the grafted group's O–H and loses L as HL", "what_changes": "the ligand L", "here": "Cl"}, {"series": "on α-cristobalite SiO₂(101) with 4.9 single silanols per nm², at a grafted M–OH: TiCl₄ binds at O–H and loses Cl as HCl", "what_changes": "the hydroxide or amide that is grafted beneath", "here": "B(OH)₂"}], "method": {"slab": "The slab was cut from the bulk crystal, with two sheets of tetrahedra. Its lowest layers are held at the bulk's places, and their cut bonds are capped with H. Its top was annealed with the learned potential PET-MAD-S 1.6, and r²SCAN+rVV10 then chose among several forms. The cell has r²SCAN+rVV10's own lattice constants. For this record DFT relaxed all but the 40 held atoms of the slab's 116 (BSi₃₂H₁₇O₆₆), in a periodic cell of 12.86 by 12.86 Å at 99° (1.63 nm²) that is 25 Å high. Any DFT that went into making the slab beforehand, as for its lattice constants, was done in our DFT code, another plane-wave PAW code.", "dft": "Plane-wave PAW DFT in VASP 6.6.1, with a cutoff of 500 eV, the Γ point alone, Gaussian smearing of 0.01 eV and a dipole correction. Each gas is one molecule in a box, at the same cutoff. The PAW datasets are VASP's B_GW, Cl_h, H_GW, O_GW_new, Si and Ti_sv_GW, whose projectors are applied in real space on slabs. Structures were converged on r²SCAN+rVV10's own forces, to 0.03 eV/Å unless a doubt says otherwise, by our optimiser, in which a learned potential only chooses the next point. Each energy is then a single point from a fresh start, with its total moment held at a whole number. Where a closed shell on a slab had orbitals that polarise easily, or a narrow gap, a start with opposed moments was tried too, and a triplet if that won, if the gap was narrow or, in r²SCAN+rVV10, if one atom had filled and empty levels close together. A molecule with a small gap was tried at other total moments. Other methods began from r²SCAN+rVV10's moments, and on a slab kept an open shell's total. The lowest state is given, and that search can miss a lower one. The values in HSE06-D3(BJ), rev-vdW-DF2 and RPBE are such single points on r²SCAN+rVV10's structures, and not those methods' own minima or saddles. RPBE has no dispersion term, so can put a state that dispersion binds, as it does a large adsorbed molecule, far too high. Short launches in RPBE start each run, seed its spins, and print the charges of r²SCAN+rVV10's orbitals, which they then hold still. Their energies and forces, of which VASP can warn, aren't used.", "search": "Paths were searched with the potential PET-MAD (PET-MAD-S 1.6, learned from r²SCAN without spin), with D3(BJ) added. From 6 choices of reacting atoms it relaxed 224 poses with the bonds half made, tried to climb from 32 of them to saddles, and drove the bonds from 20 other starts, and found 43 paths, repeats included. The choices were of these sorts: at an OH bonded to one B, with that group's own hydrogen; at an OH bonded to one B, with the proton of a neighbour, an OH bonded to one B. A second learned potential made 149 further searches for saddles and relaxed 200 poses of the adsorbed gas. The path that is given began as the second potential's proposal. 7 of the lowest paths were then tried in DFT. The record gives one that runs downhill from the gas if there is one, and otherwise the lowest, preferring those without side reactions. Each saddle has a negative curvature in DFT, and was followed down on both sides. A lower path, or another reaction altogether, may exist. Any barrier between the gas and the path's start wasn't searched for in DFT.", "zero_point_terms": "They are harmonic, from the vibrations of 8 atoms at and around the reacting bonds, with all the others held. Each is for r²SCAN+rVV10's own states, and needn't suit a method whose value is between others. DFT's are from central differences of 0.03 Å, which soften the turning of an X–H, so that a free H₂'s or HF's reads up to about 200i cm⁻¹. "}, "known_errors": ["This sort of step missed our check against measurements. Against 4 measured apparent activation energies, of silanes with silica's OH and of water with Al–CH₃, with zero-point terms added, r²SCAN+rVV10 was off by 0.27 eV on average (31% of their mean size), and too low in 2. On the same structures the error was 0.26 eV (30%) in HSE06-D3(BJ), 0.28 eV (33%) in rev-vdW-DF2, 0.48 eV (56%) in RPBE. Of 5 differences over 0.3 eV between those cases, r²SCAN+rVV10 had the right sign in 3, and was off by 0.45 eV (55%) on average. One reference was measured in supercritical CO₂, and one is our slope through two measured rates. No barrier of a metal precursor, or on a nitride, was checked. As a rough test of energies, one molecule's ligand exchanges in r²SCAN+rVV10 released this share of a whole cycle's measured heat, which includes the film's condensation: 72% for Al₂O₃. These checks, and any counts of repeated searches, are from calculations in our DFT code, another code. On our DFT code's structures for 81 cases, VASP's barriers and energies differed from that code's by a mean 0.016 eV in r²SCAN+rVV10 (1.4% of their mean size), by 0.009 eV or less in HSE06-D3(BJ) and RPBE (under 1%), and by 0.031 eV in rev-vdW-DF2 (3%). In the 38 quickest of 64 cases that were repeated whole, r²SCAN+rVV10's values differed by a median 0.013 eV (1%). But three of those searches ended with another path or site, and had values up to fourfold, or 1.5 eV, apart.", "In 97 random steps of this kind, searched with one potential, a second search with twice the tries found a path more than 0.1 eV lower, or one with no barrier, in 16, where barriers averaged 0.9 eV. Three slower ones hadn't ended, and neither search can find a mechanism that wasn't among its routes.", "In our DFT code, a finer k-mesh moved barriers and reaction energies by under 0.01 eV on average (under 1%), and by 0.17 eV at most.", "Energies are electronic ones, extrapolated to no smearing, with no zero-point, thermal or entropy terms and no spin–orbit coupling. They hold for this slab and coverage, and the slab's size wasn't varied for this case."], "reacting_bonds": {"site_and_mechanism": "at an OH bonded to one B, with that group's own hydrogen", "bonds_to_form": ["H114–Cl119", "Ti117–O112"], "bonds_to_break": ["O112–H114"], "bonds_free_to_break_or_stay": ["Ti117–Cl119"]}, "outcome": "One saddle was found on the path. The path's largest rise is from the path's start to the products apart.", "values": [{"quantity": "barrier", "definition": "The energy of the saddle less that of the path's start.", "eV": {"r²SCAN+rVV10": 0.88, "HSE06-D3(BJ)": 0.92, "rev-vdW-DF2": 0.78, "RPBE": 0.84}, "agreement": "The slab's 3 methods with dispersion span 0.14 eV, or 16% of r²SCAN+rVV10's value.", "zero_point_term_to_add_eV": {"r²SCAN+rVV10": -0.18}}, {"quantity": "saddle's energy from the gas", "definition": "The energy of the saddle less that of the reactants apart. It's negative where the saddle lies below the gas's level.", "eV": {"r²SCAN+rVV10": 0.17, "HSE06-D3(BJ)": 0.22, "rev-vdW-DF2": 0.26, "RPBE": 1.37}, "agreement": "The slab's 3 methods with dispersion agree on the sign, and span 0.09 eV, or 53% of r²SCAN+rVV10's value. RPBE, without dispersion, has the same sign as r²SCAN+rVV10.", "zero_point_term_to_add_eV": {"r²SCAN+rVV10": -0.14}}, {"quantity": "reverse barrier", "definition": "The energy of the saddle less that of the path's end.", "eV": {"r²SCAN+rVV10": 0.3, "HSE06-D3(BJ)": 0.36, "rev-vdW-DF2": 0.29, "RPBE": 0.39}, "agreement": "The slab's 3 methods with dispersion span 0.07 eV, or 23% of r²SCAN+rVV10's value.", "zero_point_term_to_add_eV": {"r²SCAN+rVV10": -0.07}}, {"quantity": "largest rise", "definition": "Each method's own largest rise from one state to a later one, between the reactants and the products, among the states that it calculated. In r²SCAN+rVV10 it's from the path's start to the products apart.", "eV": {"r²SCAN+rVV10": 0.97, "HSE06-D3(BJ)": 0.92, "rev-vdW-DF2": 0.82, "RPBE": 1.37}, "agreement": "The slab's 3 methods with dispersion span 0.15 eV, or 15% of r²SCAN+rVV10's value.", "zero_point_term_to_add_eV": {"r²SCAN+rVV10": -0.18}}, {"quantity": "adsorption energy", "definition": "The energy of the path's start less that of the reactants apart. It's negative where the gas binds, before it reacts. Only places near the reacting sites were searched.", "eV": {"r²SCAN+rVV10": -0.71, "HSE06-D3(BJ)": -0.71, "rev-vdW-DF2": -0.52, "RPBE": 0.52}, "agreement": "The slab's 3 methods with dispersion agree on the sign, and span 0.19 eV, or 27% of r²SCAN+rVV10's value. RPBE, without dispersion, has the opposite sign to r²SCAN+rVV10.", "zero_point_term_to_add_eV": {"r²SCAN+rVV10": 0.03}}, {"quantity": "reaction energy", "definition": "The energy of the products apart less that of the reactants apart. It's negative where the step releases energy. The surface after was relaxed from this path's end, and may not be in its lowest form.", "eV": {"r²SCAN+rVV10": 0.26, "HSE06-D3(BJ)": 0.18, "rev-vdW-DF2": 0.3, "RPBE": 0.69}, "agreement": "The slab's 3 methods with dispersion agree on the sign, and span 0.12 eV, or 46% of r²SCAN+rVV10's value. RPBE, without dispersion, has the same sign as r²SCAN+rVV10.", "zero_point_term_to_add_eV": {"r²SCAN+rVV10": -0.14}}, {"quantity": "reaction energy to the lowest product found", "definition": "The same equation's energy, to the lowest product of a separate search over sites and conformers, which a learned potential proposed and DFT relaxed. No path to that product was calculated. This case's series take this value. Its route or site, before it relaxed: at an OH bonded to one B, with that group's own hydrogen. In it O115 is bonded to B111 and Ti117; Ti117 is bonded to O115, Cl119, Cl120, Cl121 and O97.", "eV": {"r²SCAN+rVV10": -0.04, "HSE06-D3(BJ)": -0.11, "rev-vdW-DF2": 0.05, "RPBE": 0.6}, "agreement": "The slab's 3 methods with dispersion disagree on the sign, and span 0.16 eV. RPBE, without dispersion, has the opposite sign to r²SCAN+rVV10."}, {"quantity": "reaction energy before anything leaves", "definition": "The energy of the path's end less that of the reactants apart.", "eV": {"r²SCAN+rVV10": -0.13, "HSE06-D3(BJ)": -0.14, "rev-vdW-DF2": -0.03, "RPBE": 0.98}, "agreement": "The slab's 3 methods with dispersion agree on the sign, and span 0.11 eV, or 85% of r²SCAN+rVV10's value. RPBE, without dispersion, has the opposite sign to r²SCAN+rVV10.", "zero_point_term_to_add_eV": {"r²SCAN+rVV10": -0.07}}, {"quantity": "desorption energy of what leaves", "definition": "The energy of the products apart less that of the path's end. It includes the surface's relaxation afterwards, and no barrier to it was searched for.", "eV": {"r²SCAN+rVV10": 0.39, "HSE06-D3(BJ)": 0.32, "rev-vdW-DF2": 0.33, "RPBE": -0.29}, "agreement": "The slab's 3 methods with dispersion agree on the sign, and span 0.07 eV, or 18% of r²SCAN+rVV10's value. RPBE, without dispersion, has the opposite sign to r²SCAN+rVV10.", "zero_point_term_to_add_eV": {"r²SCAN+rVV10": -0.07}}], "rate_constants": {"about": "log₁₀ of rates in s⁻¹ over one saddle at one site, by harmonic transition-state theory. Each takes its method's energies, and r²SCAN+rVV10's quantum vibrations of the atoms that the zero-point terms cover, with those under 50 cm⁻¹ raised to that. The spread is that of the methods with dispersion. It isn't the whole error, since tunnelling, other paths, anharmonic motion and the other atoms' entropy are left out. None is given where a barrier is too low for the theory, or from a molecule that the method binds by under 3kT. They haven't been checked against measurements, and aren't rates of growth or etching.", "tables": [{"of": "From the gas over the saddle. It's for a free site and an ideal gas at 1 Torr, and holds while adsorbed molecules mostly desorb again. None is given where they would mostly fill the site.", "rates": [{"celsius": 100, "log10_per_second": {"r²SCAN+rVV10": -0.5, "HSE06-D3(BJ)": -1.2, "rev-vdW-DF2": -1.7, "RPBE": -16.7}, "spread_in_decades": 1.2}, {"celsius": 200, "log10_per_second": {"r²SCAN+rVV10": -0.3, "HSE06-D3(BJ)": -0.8, "rev-vdW-DF2": -1.2, "RPBE": -13.0}, "spread_in_decades": 0.9}, {"celsius": 300, "log10_per_second": {"r²SCAN+rVV10": -0.1, "HSE06-D3(BJ)": -0.5, "rev-vdW-DF2": -0.9, "RPBE": -10.6}, "spread_in_decades": 0.8}, {"celsius": 400, "log10_per_second": {"r²SCAN+rVV10": 0.1, "HSE06-D3(BJ)": -0.3, "rev-vdW-DF2": -0.6, "RPBE": -8.9}, "spread_in_decades": 0.7}]}, {"of": "From the path's start over the saddle. The molecule can desorb instead, so this doesn't rank gases by how readily they react.", "rates": [{"celsius": 100, "log10_per_second": {"r²SCAN+rVV10": 3.4, "HSE06-D3(BJ)": 2.8, "rev-vdW-DF2": 4.8, "RPBE": null}, "spread_in_decades": 2.0}, {"celsius": 200, "log10_per_second": {"r²SCAN+rVV10": 5.5, "HSE06-D3(BJ)": 5.0, "rev-vdW-DF2": 6.6, "RPBE": null}, "spread_in_decades": 1.6}, {"celsius": 300, "log10_per_second": {"r²SCAN+rVV10": 6.9, "HSE06-D3(BJ)": 6.5, "rev-vdW-DF2": 7.8, "RPBE": null}, "spread_in_decades": 1.3}, {"celsius": 400, "log10_per_second": {"r²SCAN+rVV10": 7.8, "HSE06-D3(BJ)": 7.5, "rev-vdW-DF2": 8.6, "RPBE": null}, "spread_in_decades": 1.1}]}, {"of": "Backwards from the path's end over the saddle. The molecule can desorb instead, so this doesn't rank gases by how readily they react.", "rates": [{"celsius": 100, "log10_per_second": {"r²SCAN+rVV10": 9.2, "HSE06-D3(BJ)": 8.4, "rev-vdW-DF2": 9.4, "RPBE": null}, "spread_in_decades": 1.0}, {"celsius": 200, "log10_per_second": {"r²SCAN+rVV10": 9.9, "HSE06-D3(BJ)": 9.3, "rev-vdW-DF2": 10.0, "RPBE": null}, "spread_in_decades": 0.7}, {"celsius": 300, "log10_per_second": {"r²SCAN+rVV10": 10.3, "HSE06-D3(BJ)": 9.8, "rev-vdW-DF2": 10.4, "RPBE": null}, "spread_in_decades": 0.6}, {"celsius": 400, "log10_per_second": {"r²SCAN+rVV10": 10.7, "HSE06-D3(BJ)": 10.2, "rev-vdW-DF2": 10.7, "RPBE": null}, "spread_in_decades": 0.5}]}]}, "notes": ["HSE06-D3(BJ)'s exact exchange is on VASP's coarser grid (PRECFOCK = Fast). "], "states": {"about": "All of these are r²SCAN+rVV10's, unless a key names another method. An atom's number is its place in the cell, and a bonded neighbour is any atom within about 1.3 times the sum of the covalent radii, which at a saddle can be a mere contact. Energies count from the surface before the step, with any arriving gas far away. An imaginary wavenumber is from DFT's curvature along a direction that the optimiser's model gave, so its size is roughly a lower limit. Stiff vibrations are the harmonic ones above 1300 cm⁻¹, of the atoms around the reacting bonds alone. A slab's gap and edges are those of the whole thin slab at its k-points, surface states and underside included, so they aren't the material's own. Where a molecule has no bound empty level, its LUMO is a state of its box. The dipole is the whole cell's, and is positive where its positive end is on top. Bader's charges are from VASP's smooth valence density, in basins that critic2 found, and in tests lay up to 0.23 e from those of our DFT code (about 6% of Si's, and 10% of H's). ", "in_order": [{"state": "the surface before the step", "is": "a minimum", "lengths_Å": {"O112–H114": 0.96}, "stiff_vibrations_per_cm": [1346, 3808], "bonded_neighbours_Å": {"O112": "H114 0.96, B111 1.37", "H114": "O112 0.96"}, "bader_charges_e": {"O112": -1.44, "H114": 0.67}, "gap_eV": {"r²SCAN+rVV10": 6.63, "HSE06-D3(BJ)": 7.7}, "band_edges_from_the_vacuum_eV": {"r²SCAN+rVV10": {"highest_filled": -8.05, "lowest_empty": -1.42}, "HSE06-D3(BJ)": {"highest_filled": -8.97, "lowest_empty": -1.27}}, "dipole_e_Å": 0.03}, {"state": "the arriving gas", "is": "a molecule of TiCl₄", "lengths_Å": {"Ti117–Cl119": 2.17}, "bonded_neighbours_Å": {"Ti117": "Cl121 2.17, Cl120 2.17, Cl118 2.17, Cl119 2.17", "Cl119": "Ti117 2.17"}, "bader_charges_e": {"Ti117": 2.01, "Cl119": -0.5}, "homo_lumo_gap_eV": {"r²SCAN+rVV10": 4.08, "HSE06-D3(BJ)": 5.12}}, {"state": "the path's start", "is": "a minimum", "energy_eV": -0.71, "lengths_Å": {"H114–Cl119": 2.58, "Ti117–O112": 2.28, "O112–H114": 0.98, "Ti117–Cl119": 2.25}, "stiff_vibrations_per_cm": [1355, 3554], "bonded_neighbours_Å": {"O112": "H114 0.98, B111 1.40, Ti117 2.28", "H114": "O112 0.98", "Ti117": "Cl121 2.19, Cl118 2.20, Cl119 2.25, Cl120 2.38, O105 2.25, O112 2.28", "Cl119": "Ti117 2.25"}, "bader_charges_e": {"O112": -1.47, "H114": 0.69, "Ti117": 2.12, "Cl119": -0.54, "sum over the atoms from the gas": -0.04}, "gap_eV": {"r²SCAN+rVV10": 3.25, "HSE06-D3(BJ)": 4.3}, "dipole_e_Å": -0.57, "other_bonds_since_the_reactants": "O105–Ti117 formed"}, {"state": "the saddle", "is": "a saddle", "energy_eV": 0.17, "lengths_Å": {"H114–Cl119": 1.44, "Ti117–O112": 1.98, "O112–H114": 1.38, "Ti117–Cl119": 2.64}, "angles_deg": {"O112–H114–Cl119": 145, "Ti117–Cl119–H114": 61, "H114–O112–Ti117": 85, "Cl119–Ti117–O112": 69}, "imaginary_wavenumber_per_cm": 561, "stiff_vibrations_per_cm": [1477], "bonded_neighbours_Å": {"O112": "B111 1.37, Ti117 1.98", "H114": "Cl119 1.44", "Ti117": "O112 1.98, O105 2.18, Cl121 2.19, Cl118 2.24, Cl120 2.25, Cl119 2.64", "Cl119": "H114 1.44, Ti117 2.64"}, "bader_charges_e": {"O112": -1.42, "H114": 0.5, "Ti117": 2.15, "Cl119": -0.51}, "gap_eV": {"r²SCAN+rVV10": 3.32, "HSE06-D3(BJ)": 4.38}, "dipole_e_Å": -0.38, "other_bonds_since_the_reactants": "O105–Ti117 formed"}, {"state": "the path's end", "is": "a minimum", "energy_eV": -0.13, "lengths_Å": {"H114–Cl119": 1.31, "Ti117–O112": 1.85, "O112–H114": 2.9, "Ti117–Cl119": 2.86}, "stiff_vibrations_per_cm": [1329, 2494], "bonded_neighbours_Å": {"O112": "B111 1.35, Ti117 1.85", "H114": "Cl119 1.31", "Ti117": "O112 1.85, O105 2.21, Cl121 2.20, Cl120 2.24, Cl118 2.26, Cl119 2.86", "Cl119": "H114 1.31, Ti117 2.86"}, "bader_charges_e": {"O112": -1.4, "H114": 0.39, "Ti117": 2.16, "Cl119": -0.38}, "gap_eV": {"r²SCAN+rVV10": 3.27, "HSE06-D3(BJ)": 4.32}, "dipole_e_Å": -0.48, "other_bonds_since_the_reactants": "O105–Ti117 formed"}, {"state": "the surface after the step", "is": "a minimum", "lengths_Å": {"Ti117–O112": 1.8}, "bonded_neighbours_Å": {"O112": "B111 1.37, Ti117 1.80", "Ti117": "O112 1.80, O105 2.31, Cl118 2.20, Cl121 2.20, Cl120 2.25"}, "bader_charges_e": {"O112": -1.36, "Ti117": 2.14}, "gap_eV": {"r²SCAN+rVV10": 3.54, "HSE06-D3(BJ)": 4.61}, "band_edges_from_the_vacuum_eV": {"r²SCAN+rVV10": {"highest_filled": -8.04, "lowest_empty": -4.5}, "HSE06-D3(BJ)": {"highest_filled": -8.67, "lowest_empty": -4.06}}, "dipole_e_Å": -0.39, "other_bonds_since_the_reactants": "O105–Ti117 formed"}, {"state": "the leaving gas", "is": "a molecule of HCl", "lengths_Å": {"H114–Cl119": 1.28}, "stiff_vibrations_per_cm": [2974], "bonded_neighbours_Å": {"H114": "Cl119 1.28", "Cl119": "H114 1.28"}, "bader_charges_e": {"H114": 0.3, "Cl119": -0.29}, "homo_lumo_gap_eV": {"r²SCAN+rVV10": 7.79, "HSE06-D3(BJ)": 8.31}}]}, "structures": {"about": "Positions in Å of the reacting groups and the atoms that hold them, with the vacuum along +z. The slab is periodic in its plane, so two bonded atoms may be printed a cell apart. The minima and saddles are r²SCAN+rVV10's.", "the path's start": "O105 1.09 14.89 14.25; B111 1.11 11.90 14.85; O112 2.07 12.62 15.57; H114 2.97 12.43 15.24; Ti117 2.10 14.80 16.25; Cl118 1.97 17.00 16.43; Cl119 4.05 14.77 15.14; Cl120 -0.18 14.46 16.82; Cl121 2.85 14.22 18.23", "the saddle": "O105 1.16 14.39 14.01; B111 1.92 11.42 14.97; O112 2.16 12.57 15.69; H114 3.32 13.29 15.53; Ti117 1.35 14.31 16.18; Cl118 0.98 16.50 15.97; Cl119 3.90 14.60 15.58; Cl120 -0.72 13.44 16.27; Cl121 1.82 14.26 18.32", "the path's end": "O105 1.15 14.39 14.06; B111 1.85 11.46 14.97; O112 1.68 12.52 15.79; H114 4.43 13.24 15.25; Ti117 1.34 14.28 16.25; Cl118 1.50 16.51 15.98; Cl119 4.11 14.46 15.60; Cl120 -0.88 14.07 16.51; Cl121 1.96 14.19 18.36"}, "run_times": ["search for the lowest product with the learned potential PET-MAD and D3(BJ), 4 runs (116 to 121 atoms): 471 to 731 s each on 16 vCPUs (AMD EPYC).", "first guesses at the step's saddles with the learned potential PET-MAD and D3(BJ), 4 runs (116 to 121 atoms): 339 to 480 s each on 16 vCPUs (AMD EPYC).", "relaxations with a learned potential, and not DFT, 5 runs (114 to 121 atoms): 31 to 71 s each on one shared H100.", "checks of the proposed structures with the learned potential PET-MAD and D3(BJ), 5 runs (116 to 121 atoms): 29 to 292 s each on 8 vCPUs (AMD EPYC, Intel Xeon).", "r²SCAN+rVV10 relaxation in VASP, with the learned potential PET-MAD choosing the steps, 26 runs (112 to 121 atoms): 230 to 1,500 s each on 32 vCPUs (AMD EPYC, Intel Xeon).", "r²SCAN+rVV10 single point in VASP, after a rough start in RPBE, 29 runs (112 to 121 atoms): 189 to 1,293 s each on 32 vCPUs (AMD EPYC, Intel Xeon).", "r²SCAN+rVV10 relaxation of a molecule in VASP, with the learned potential PET-MAD choosing the steps, 4 runs (2 to 5 atoms): 49 to 191 s each on 8 vCPUs (AMD EPYC, Intel Xeon).", "r²SCAN+rVV10 single point of a molecule in VASP, after a rough start in RPBE, 4 runs (2 to 5 atoms): 73 to 210 s each on 8 vCPUs (AMD EPYC, Intel Xeon).", "search for the step's paths with the learned potential PET-MAD and D3(BJ) (121 atoms): 7,050 s on 16 vCPUs (AMD EPYC).", "searches for saddles and their ends with a learned potential, and not DFT, 3 runs (121 atoms): 9 to 507 s each on one shared H100.", "turning groups about their bonds, with no energies: 2 s on 4 vCPUs (Intel Xeon).", "r²SCAN+rVV10 search for saddles and their ends in VASP, with the learned potential PET-MAD choosing the steps (121 atoms): 5,801 s on 32 vCPUs (AMD EPYC).", "rev-vdW-DF2 single point in VASP, after a rough start in RPBE, 6 runs (116 to 121 atoms): 196 to 792 s each on 16 vCPUs (AMD EPYC, Intel Xeon).", "RPBE single point in VASP, after a rough start in RPBE, 6 runs (116 to 121 atoms): 144 to 697 s each on 16 vCPUs (AMD EPYC, Intel Xeon).", "HSE06-D3(BJ) single point in VASP, after a rough start in RPBE, 6 runs (116 to 121 atoms): 328 to 11,222 s each on 32 vCPUs (AMD EPYC).", "rev-vdW-DF2 single point of a molecule in VASP, after a rough start in RPBE, 2 runs (2 to 5 atoms): 36 to 841 s each on 8 vCPUs (AMD EPYC).", "RPBE single point of a molecule in VASP, after a rough start in RPBE, 2 runs (2 to 5 atoms): 18 to 155 s each on 8 vCPUs (AMD EPYC).", "HSE06-D3(BJ) single point of a molecule in VASP, after a rough start in RPBE, 2 runs (2 to 5 atoms): 24 to 67 s each on 8 vCPUs (AMD EPYC).", "r²SCAN+rVV10 force constants by finite differences in VASP, 5 runs (116 to 121 atoms): 1,857 to 5,295 s each on 32 vCPUs (AMD EPYC, Intel Xeon).", "r²SCAN+rVV10 force constants by finite differences in VASP, 2 runs (2 to 5 atoms): 264 to 1,065 s each on 8 vCPUs (AMD EPYC, Intel Xeon)."]}